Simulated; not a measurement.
{"formula": "Y2Ir3Ge5", "space_group": "Ibam", "property": "electric field gradients and quadrupole couplings", "method": {"name": "r²SCAN", "program": "dft", "known_error": "These runs use's own PAW data, which differ from the ground state's."}, "notes": ["The gradients are for atoms at rest. Vzz is the tensor's principal value of largest size. A coupling is the size of eQVzz/h, for the isotope's tabulated quadrupole moment Q (Stone, IAEA, INDC(NDS)-0833, 2021). A site's number counts its element's sites in the structure's order.", "Spin–orbit coupling is left out, which can move the gradients at and beside Ir. In our tests it moved some heavy elements' by next to nothing, and Bi's in Bi₂Se₃ by over half."], "caution": "Some of these results are doubtful; see the notes after them.", "values": {"sites": {"Y": {"Vzz_1e21_V_per_m2": -2.72, "asymmetry": 0.95}, "Ir1": {"Vzz_1e21_V_per_m2": 15.5, "asymmetry": 0.95, "Vzz_axis": "along c", "isotope": "191Ir", "quadrupole_coupling_size_MHz": 306, "highest_NQR_line_MHz": 175}, "Ir2": {"Vzz_1e21_V_per_m2": -6.86, "asymmetry": 0.56, "Vzz_axis": "at 41° to its shortest bond (to Ge)", "isotope": "191Ir", "quadrupole_coupling_size_MHz": 135, "highest_NQR_line_MHz": 71.2}, "Ge1": {"Vzz_1e21_V_per_m2": 6.02, "asymmetry": 0.16, "isotope": "73Ge", "quadrupole_coupling_size_MHz": 28.5, "highest_NQR_line_MHz": 4.74}, "Ge2": {"Vzz_1e21_V_per_m2": 9.81, "asymmetry": 0.52, "isotope": "73Ge", "quadrupole_coupling_size_MHz": 46.5, "highest_NQR_line_MHz": 7.58}, "Ge3": {"Vzz_1e21_V_per_m2": -10.7, "asymmetry": 0.33, "isotope": "73Ge", "quadrupole_coupling_size_MHz": 50.9, "highest_NQR_line_MHz": 8.4}}}, "structure": {"cell": {"a": 10.2, "b": 11.712, "c": 6.007}, "sites": [["Y", "8j", 0.2252, 0.3662, 0], ["Ir", "4a", 0, 0, 0.25], ["Ir", "8j", 0.1116, 0.642, 0], ["Ge", "4b", 0.5, 0, 0.25], ["Ge", "8g", 0, 0.2239, 0.25], ["Ge", "8j", 0.1612, 0.0986, 0]], "relaxed_in": "r²SCAN", "starting_structure": "a calculated one from the Materials Project"}, "ground_state": {"method": "r²SCAN", "program": "dft", "energy_above_hull_meV_per_atom": 0, "magnetic_order": "none"}, "notes_on_the_results": {"notes": ["By Löwdin's projections in the DFT code, Ir1's d orbitals hold 8.08 electrons, and dxy + dx²−y² − (dxz + dyz)/2 − dz² is +0.09, with z along the axis of Vzz; Ir2's d orbitals hold 8.11 electrons, and dxy + dx²−y² − (dxz + dyz)/2 − dz² is +0.07, with z along the axis of Vzz. These counts move charge from anions to cations, so they compare only between sites with like neighbours, and to about 0.03 electron. A positive imbalance makes Vzz more positive, but uneven p orbitals, which aren't counted, often outweigh it.", "The gradient at Ir1 and Ir2 is less sure than the known error says.", "At Y, Ge1, Ge2 and Ge3, a coarser mesh of k-points may change the gradient by up to a quarter, or by 0.04 × 10²¹ V/m² where it is small.", "Where the asymmetry is near 1, Vzz's sign and axis say little."]}, "run_times": {"this_property": ["r²SCAN single point with electric field gradients (20 atoms, 576 k-points): 3.3 min on 4 vCPUs (Intel Xeon).", "r²SCAN single point with electric field gradients on a coarser k-mesh as a check (20 atoms, 288 k-points): 3.0 min on 4 vCPUs (Intel Xeon).", "r²SCAN single point (20 atoms, 288 k-points): 25 s on 16 vCPUs (AMD EPYC).", "Together these used 32 vCPU-minutes."]}}